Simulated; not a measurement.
{"formula": "Tl3Ba2USe6", "space_group": "C2/m", "property": "effective masses", "method": {"name": "r²SCAN+rVV10 without spin–orbit coupling or phonons, as the bare bands' conductivity masses, averaged over each edge's carriers at 300 K", "program": "The DFT code and BoltzTraP2 26.3.1"}, "notes": ["A carrier's mass is the harmonic mean over directions.", "The distance to the next band is the least at one k-point, among the states within 0.1 eV of the edge.", "The moments are held in their order, which a real crystal may have lost at 300 K. Another order, even of nearly the same energy, can halve or double a heavy mass.", "Values are capped at 50 mₑ. A heavier mass is only rough, and the interpolation's noise can make it far too light.", "In reality an actinide's 5f bands are much changed by spin–orbit coupling and by correlation, which are left out, so the figures for any edge that is made of them are only a rough guide.", "The remaining notes are on the crystal's structure and ground state.", "A partly filled 5f shell has several states in r²SCAN, and a calculation can end in one that is up to 0.1 eV per atom above the lowest, with another gap and another ranking of the magnetic orders.", "The ground state's moments on uranium are the spins alone, without the orbital moments that spin–orbit coupling brings. The real moments on uranium, and their order, may be quite different, or they may vanish.", "r²SCAN puts the filled 5f levels of uranium too high and the empty ones too low, so the real gap may be much wider than r²SCAN's.", "With spin–orbit coupling a gap in r²SCAN+rVV10 is usually too narrow, so it needn't be nearer the real one than the gap without.", "r²SCAN+rVV10 can choose the wrong magnetic order, or give one to a crystal that really has none."], "caution": "Some of these results are doubtful; see the notes after them.", "values": {"electron_mass_mₑ": 4.7, "electron_masses_by_direction_mₑ": {"along a": 1.7, "along b": 40, "normal to the ab plane": "over 50"}, "electron_density_of_states_mass_mₑ": 7.4, "effective_density_of_conduction_states_at_300_K_per_cm3": 5.1e+20, "distance_to_the_next_conduction_band_of_its_spin_eV": 0.0, "hole_mass_mₑ": 4.2, "hole_masses_by_direction_mₑ": {"at 8° from the normal to the ab plane": 2.6, "at 8° from a": 5.0, "along b": 7.4}, "hole_density_of_states_mass_mₑ": 4.3, "effective_density_of_valence_states_at_300_K_per_cm3": 2.2e+20, "distance_to_the_next_valence_band_of_its_spin_eV": 0.0}, "structure": {"cell": {"a": 7.886, "b": 13.531, "c": 7.809, "beta": 109.12}, "sites": [["Tl", "2a", 0, 0, 0], ["Tl", "4g", 0, 0.3336, 0], ["Ba", "4h", 0, 0.1659, 0.5], ["U", "2d", 0, 0.5, 0.5], ["Se", "4i", 0.2877, 0, 0.7278], ["Se", "8j", 0.2157, 0.3566, 0.7152]], "relaxed_in": "r²SCAN+rVV10", "starting_structure": "a calculated one from the Alexandria database"}, "ground_state": {"method": "r²SCAN+rVV10", "program": "dft", "energy_above_hull_meV_per_atom": 0, "magnetic_order": "antiferromagnetic"}, "notes_on_the_results": {"notes": ["Electrons: 1.68 mₑ along a, 39.8 along b and 84 normal to the ab plane, with a harmonic mean of 4.75. Their density-of-states mass, with all bands and valleys, is 7.40 mₑ. At the edge's own wavevector, the next band of its spin lies 0.10 eV higher. Among the states within 0.1 eV of the edge, that vertical distance falls to zero.", "The magnetic cell is twice as large as the crystal's primitive cell. That folds the bands, so the next band can be the same one, brought from another wavevector.", "The remaining notes are on the crystal's structure and ground state.", "The ground state's band edges weren't searched for again with spin–orbit coupling, so its gap with that may be too wide."], "on_the_method": {"known_error": "We have no test on magnets or on bands as narrow as its electrons' and holes', whose masses depend strongly on the functional, and whose real carriers often hop as small polarons."}}, "run_times": {"this_property": ["r²SCAN+rVV10 single point with band energies, 6 runs (24 atoms, 54 k-points, spin-polarised): from 1.7 min (bands at 24 k-points) to 10 min (bands at 320 k-points) on 16 vCPUs, summing to 32 min.", "BoltzTraP2, band interpolation and Boltzmann transport (24 atoms, 24 bands, 682 irreducible k-points): 20 s on 4 vCPUs (AMD EPYC).", "Together these used 8.5 vCPU-hours."]}}